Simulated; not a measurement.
{"material": "amorphous SiO₂/largely crystalline HfO₂ with an oxide layer of 75% Ge and 25% Ta", "family": "dipole layers between amorphous silica and largely crystalline hafnia", "design": {"dopant": "Ta", "codopant": "Ge", "share": 75}, "added_cations_1e14_per_cm2": {"Ge": 5.44, "Ta": 1.81}, "method": "Learned potentials made this structure. NEP89 quenched the two films, and PET-MAD relaxed them, and then, with every mass set to 25 u, melted the middle of the stack at 5000 K, held it at 3200 K for 4.5 ps, cooled it to 1400 K in 9 ps and then to 100 K, and relaxed it. r²SCAN at 500 eV (PAW, Γ point, dipole correction) then relaxed it for up to 12 steps, towards 0.12 eV/Å. Atoms tagged 0 stayed where the potentials put them, and those tagged 2 moved as one body. The undoped stacks' and crystalline oxides' values were calculated beforehand in the DFT code, with the same PAW files. A threshold shift is the vacuum step of a blank, which is the same stack with a layer of HfO₂, less this stack's.", "check_against_measurements": "This method missed its check: for six elements, differences between mean shifts were 0.32 V off, where 0.25 was allowed and predicting no change gives 0.44. That supports a large change's direction, and not its size. The other quantities are unchecked. No measured shift was compared for Ge.", "limits": "There is no silicon channel, gate metal or fixed charge, and the layer was put at the interface by hand. The potentials have no explicit long-range electrostatics. PET-MAD's energies favour large dipoles more than r²SCAN's do, so it probably exaggerates differences between layers. The slab's free faces can set its gap. The melt's height is fixed by an assumed volume for each oxide, which the added thickness mostly repeats.", "note": "This is one small glass. Its step scatters from glass to glass by 0.6 to 1.2 V, depending on the layer, so only the mean of many is a prediction. A state's shares are as the DFT code divides it among the atoms, and another division would give other shares.", "zero_of_the_shifts": "The blank only adds HfO₂ to HfO₂, which should shift nothing, yet its vacuum step lies 0.26 ± 0.05 V from that of the stack with no layer, for an unknown cause. So the zero of these shifts is unsure by about that much, and those from the blank were mostly more negative than the measured ones. This layer's mean shift is negative from the blank and positive from the stack with no layer, so the calculation doesn't show which way it moves a threshold.", "threshold_shift_of_all_cells_V": {"mean": -0.209, "standard_error": 0.072, "cells": 126, "mean_from_the_stack_with_no_layer": 0.06}, "r2SCAN": {"vacuum_step_hafnia_less_silica_eV": -1.67, "slab_gap_eV": 4.221, "highest_filled_state_shares": {"O": 0.96, "Si": 0.0, "Hf": 0.04, "Ge": 0.0, "Ta": 0.0}, "lowest_empty_state_shares": {"O": 0.5, "Si": 0.01, "Hf": 0.36, "Ge": 0.09, "Ta": 0.04}, "threshold_shift_V": 0.15, "largest_force_left_eV_per_angstrom": 0.056, "dopants": {"Ge": {"effective_coordination_number": 4.11, "oxygen_bond_angstrom": 1.761, "share_of_its_oxygens_on_Si": 0.2, "share_of_its_oxygens_on_Hf": 0.6}, "Ta": {"effective_coordination_number": 4.68, "oxygen_bond_angstrom": 1.928, "share_of_its_oxygens_on_Si": 0.27, "share_of_its_oxygens_on_Hf": 0.73}}, "Si_O_Si_bridges": 41, "oxygens_on_one_Si": 14, "O_O_bonds": 0}, "structure_from_the_learned_potentials": {"cell_angstrom": [10.5, 10.5, 30.0], "elements": "O Si O Si O O O Si O O Si Si O O Si Si O Si O Si O O O O O O Si O O Si Si O Si O O O O O O O O O Si O Si Si Si Si O O O O O O O O Si Si O O O O Si Si O O Si O O O O Si O O Hf O Hf O O O O O O O Hf Hf O Hf O O O O O O O O O O O Hf O Hf O O O Hf Hf O Hf O Hf O O O O Hf O O O O O Hf Hf Hf O Hf O Hf O O O O O Hf Hf O Hf Hf Hf O Hf O Hf O O Ge O Ge Ge Ta O O Ge O O O O O O O O Ge O Ge O O O Ta O", "tags": "1001101011100111000101100011100111001000000110010111100010001011001111101211211111111112221221112222222121112221222121212221111122212112222111221111111111111111111111111", "positions_angstrom": [[9.195, 4.265, 13.196], [8.084, 5.656, 6.924], [2.458, 1.23, 8.12], [1.857, 1.814, 11.523], [4.205, 6.032, 10.173], [4.621, 7.228, 5.829], [2.348, 2.769, 10.26], [8.967, 0.831, 7.508], [4.257, 9.215, 13.365], [5.034, 8.346, 10.703], [5.352, 5.074, 12.892], [7.81, 8.662, 7.125], [7.625, 8.585, 8.758], [8.407, 7.069, 10.812], [3.926, 7.267, 11.186], [6.342, 9.015, 9.888], [8.011, 5.58, 8.552], [2.859, 3.557, 6.091], [8.404, 7.239, 6.597], [7.808, 4.672, 16.973], [5.014, 1.647, 7.566], [9.938, 2.671, 19.148], [8.593, 7.971, 13.23], [6.356, 9.006, 6.493], [0.539, 3.223, 8.288], [4.599, 8.04, 8.292], [5.872, 2.4, 11.58], [8.926, 4.599, 10.677], [6.392, 7.95, 14.853], [5.016, 5.669, 6.243], [3.93, 6.607, 8.718], [7.222, 9.315, 11.218], [1.306, 7.415, 9.589], [4.398, 6.506, 12.554], [9.648, 1.973, 6.559], [4.716, 5.544, 7.821], [2.982, 0.935, 12.28], [10.43, 6.488, 9.276], [6.643, 5.344, 6.159], [5.637, 10.237, 9.082], [2.336, 6.854, 8.476], [2.965, 3.714, 7.702], [6.07, 1.26, 8.713], [7.406, 2.806, 11.927], [4.28, 0.302, 13.077], [10.417, 3.417, 6.77], [4.815, 8.59, 6.763], [2.824, 3.563, 17.18], [9.85, 0.458, 8.802], [9.743, 9.345, 11.177], [9.336, 4.77, 17.619], [0.846, 0.766, 10.852], [2.287, 7.485, 10.992], [3.967, 4.629, 5.496], [7.546, 1.38, 8.066], [0.984, 8.976, 9.368], [8.507, 8.43, 11.68], [3.644, 0.997, 6.978], [3.87, 9.921, 6.548], [9.304, 4.615, 6.539], [4.943, 3.652, 12.182], [1.226, 3.705, 5.787], [8.97, 5.96, 9.801], [8.093, 4.268, 12.024], [8.76, 9.914, 6.72], [3.258, 1.998, 5.731], [0.064, 10.147, 10.021], [4.472, 1.146, 14.48], [5.824, 2.263, 9.962], [6.893, 5.326, 12.396], [1.124, 2.796, 12.603], [2.073, 2.758, 8.654], [2.462, 7.464, 14.758], [3.213, 9.239, 22.682], [8.474, 1.777, 18.09], [8.613, 4.902, 20.482], [1.461, 8.124, 22.968], [1.321, 3.219, 20.831], [10.388, 8.191, 19.03], [3.59, 9.737, 16.238], [2.844, 7.728, 18.43], [4.354, 5.883, 19.629], [2.595, 10.424, 18.788], [2.349, 4.775, 16.257], [3.49, 10.386, 20.755], [3.161, 4.199, 20.121], [6.704, 7.077, 19.844], [10.212, 0.211, 24.071], [8.46, 4.309, 24.497], [4.959, 4.308, 24.504], [9.743, 0.81, 16.589], [8.463, 1.503, 24.446], [1.463, 9.563, 24.495], [1.526, 8.296, 20.833], [5.119, 3.71, 20.747], [4.774, 8.75, 20.933], [10.211, 9.239, 22.681], [8.46, 9.561, 24.497], [4.961, 6.752, 24.447], [3.213, 5.459, 24.073], [10.208, 1.462, 22.486], [3.213, 0.208, 24.073], [1.458, 6.753, 24.44], [7.792, 10.304, 18.427], [1.457, 1.504, 24.443], [10.35, 9.53, 20.563], [10.364, 4.589, 19.542], [5.369, 0.468, 20.113], [6.711, 0.209, 24.073], [3.214, 3.989, 22.682], [8.46, 2.873, 22.971], [10.364, 6.992, 15.214], [6.707, 3.99, 22.683], [3.213, 1.462, 22.491], [4.962, 9.56, 24.5], [1.265, 1.654, 19.445], [6.706, 6.713, 22.491], [5.346, 1.276, 17.299], [6.709, 9.24, 22.681], [10.24, 0.266, 18.997], [10.211, 6.711, 22.486], [8.46, 8.124, 22.971], [6.71, 5.458, 24.075], [4.471, 7.364, 14.579], [3.341, 2.009, 19.899], [9.337, 9.3, 17.541], [2.795, 2.073, 16.513], [0.409, 5.296, 16.266], [1.464, 4.311, 24.497], [3.212, 6.712, 22.489], [4.965, 1.503, 24.449], [8.432, 8.958, 20.87], [8.462, 6.75, 24.441], [5.312, 2.193, 19.064], [6.706, 5.264, 20.59], [10.212, 3.987, 22.682], [4.961, 8.122, 22.972], [1.463, 2.873, 22.969], [10.212, 5.459, 24.07], [1.595, 5.637, 20.337], [6.546, 9.2, 19.947], [8.859, 9.37, 15.433], [4.96, 2.872, 22.973], [6.71, 1.464, 22.489], [0.981, 8.991, 16.75], [1.423, 7.162, 19.384], [8.254, 7.722, 17.041], [4.125, 0.946, 16.136], [10.288, 3.018, 13.703], [5.285, 6.778, 18.235], [7.663, 3.074, 16.767], [1.718, 3.535, 18.425], [1.041, 8.334, 15.036], [5.508, 0.958, 12.199], [5.105, 5.352, 14.438], [4.585, 6.791, 16.544], [6.68, 5.277, 18.043], [1.437, 0.361, 20.986], [7.948, 5.572, 15.6], [4.142, 3.763, 18.132], [9.423, 1.472, 13.769], [2.584, 9.214, 17.55], [0.158, 3.598, 15.283], [9.825, 0.258, 14.91], [0.718, 6.024, 18.155], [0.699, 9.844, 14.213], [7.206, 2.542, 19.406], [8.118, 7.472, 15.112], [5.511, 8.63, 18.308]]}, "structure_after_r2SCAN": {"cell_angstrom": [10.5, 10.5, 30.0], "elements": "O Si O Si O O O Si O O Si Si O O Si Si O Si O Si O O O O O O Si O O Si Si O Si O O O O O O O O O Si O Si Si Si Si O O O O O O O O Si Si O O O O Si Si O O Si O O O O Si O O Hf O Hf O O O O O O O Hf Hf O Hf O O O O O O O O O O O Hf O Hf O O O Hf Hf O Hf O Hf O O O O Hf O O O O O Hf Hf Hf O Hf O Hf O O O O O Hf Hf O Hf Hf Hf O Hf O Hf O O Ge O Ge Ge Ta O O Ge O O O O O O O O Ge O Ge O O O Ta O", "tags": "1001101011100111000101100011100111001000000110010111100010001011001111101211211111111112221221112222222121112221222121212221111122212112222111221111111111111111111111111", "positions_angstrom": [[9.228, 4.402, 13.181], [8.084, 5.656, 6.924], [2.458, 1.23, 8.12], [1.891, 1.866, 11.516], [4.213, 6.034, 10.173], [4.621, 7.228, 5.829], [2.382, 2.803, 10.247], [8.967, 0.831, 7.508], [4.349, 9.349, 13.405], [5.057, 8.343, 10.704], [5.395, 5.14, 12.89], [7.81, 8.662, 7.125], [7.625, 8.585, 8.758], [8.434, 7.109, 10.804], [3.934, 7.274, 11.175], [6.353, 9.022, 9.883], [8.011, 5.58, 8.552], [2.859, 3.557, 6.091], [8.404, 7.239, 6.597], [7.973, 4.929, 16.97], [5.014, 1.647, 7.566], [10.095, 3.015, 19.137], [8.659, 8.056, 13.203], [6.356, 9.006, 6.493], [0.539, 3.223, 8.288], [4.599, 8.04, 8.292], [5.914, 2.467, 11.566], [8.952, 4.628, 10.667], [6.488, 8.146, 14.868], [5.016, 5.669, 6.243], [3.93, 6.607, 8.718], [7.237, 9.351, 11.203], [1.305, 7.416, 9.587], [4.414, 6.557, 12.56], [9.648, 1.973, 6.559], [4.716, 5.544, 7.821], [3.02, 1.01, 12.288], [10.43, 6.488, 9.276], [6.643, 5.344, 6.159], [5.637, 10.237, 9.082], [2.336, 6.854, 8.476], [2.965, 3.714, 7.702], [6.07, 1.26, 8.713], [7.442, 2.872, 11.936], [4.336, 0.425, 13.089], [10.417, 3.417, 6.77], [4.815, 8.59, 6.763], [2.981, 3.892, 17.16], [9.85, 0.458, 8.802], [9.766, 9.407, 11.172], [9.501, 5.06, 17.6], [0.893, 0.802, 10.837], [2.297, 7.487, 10.986], [3.967, 4.629, 5.496], [7.546, 1.38, 8.066], [0.984, 8.976, 9.368], [8.534, 8.484, 11.649], [3.644, 0.997, 6.978], [3.87, 9.921, 6.548], [9.304, 4.615, 6.539], [4.984, 3.716, 12.183], [1.226, 3.705, 5.787], [8.971, 5.984, 9.794], [8.118, 4.336, 12.018], [8.76, 9.914, 6.72], [3.258, 1.998, 5.731], [0.098, 10.18, 10.014], [4.534, 1.363, 14.435], [5.857, 2.29, 9.95], [6.917, 5.401, 12.351], [1.18, 2.897, 12.568], [2.073, 2.758, 8.654], [2.61, 7.69, 14.806], [3.372, 9.683, 22.654], [8.664, 2.033, 18.101], [8.735, 5.216, 20.461], [1.62, 8.569, 22.94], [1.483, 3.594, 20.804], [10.534, 8.518, 19.031], [3.712, 10.054, 16.239], [3.01, 8.042, 18.421], [4.591, 6.203, 19.663], [2.705, 10.745, 18.766], [2.5, 5.09, 16.224], [3.624, 10.734, 20.713], [3.328, 4.536, 20.104], [6.905, 7.43, 19.797], [10.371, 0.656, 24.043], [8.619, 4.754, 24.469], [5.118, 4.753, 24.476], [9.883, 1.03, 16.55], [8.622, 1.948, 24.418], [1.622, 10.008, 24.466], [1.709, 8.685, 20.796], [5.286, 4.021, 20.729], [4.923, 9.103, 20.899], [10.37, 9.684, 22.653], [8.619, 10.006, 24.469], [5.12, 7.196, 24.419], [3.372, 5.903, 24.045], [10.367, 1.906, 22.458], [3.372, 0.653, 24.045], [1.617, 7.197, 24.412], [7.939, 10.555, 18.378], [1.616, 1.949, 24.415], [10.498, 9.894, 20.529], [10.516, 4.931, 19.521], [5.496, 0.788, 20.044], [6.87, 0.654, 24.045], [3.373, 4.434, 22.654], [8.618, 3.318, 22.943], [10.508, 7.245, 15.195], [6.866, 4.434, 22.655], [3.372, 1.907, 22.463], [5.121, 10.004, 24.472], [1.408, 2.005, 19.424], [6.865, 7.157, 22.463], [5.484, 1.615, 17.25], [6.868, 9.685, 22.653], [10.352, 0.616, 18.97], [10.37, 7.156, 22.458], [8.619, 8.569, 22.942], [6.869, 5.902, 24.047], [4.599, 7.486, 14.563], [3.484, 2.352, 19.85], [9.468, 9.546, 17.499], [2.944, 2.396, 16.51], [0.562, 5.572, 16.247], [1.623, 4.755, 24.468], [3.371, 7.157, 22.461], [5.124, 1.947, 24.421], [8.584, 9.337, 20.847], [8.622, 7.195, 24.413], [5.473, 2.522, 19.022], [6.843, 5.644, 20.598], [10.371, 4.432, 22.654], [5.12, 8.566, 22.944], [1.622, 3.318, 22.941], [10.371, 5.903, 24.042], [1.765, 5.993, 20.308], [6.695, 9.536, 19.882], [8.975, 9.584, 15.373], [5.119, 3.316, 22.945], [6.869, 1.908, 22.461], [1.122, 9.25, 16.736], [1.574, 7.508, 19.363], [8.388, 7.968, 17.03], [4.25, 1.251, 16.112], [10.386, 3.222, 13.692], [5.467, 7.081, 18.214], [7.84, 3.331, 16.787], [1.861, 3.882, 18.39], [1.193, 8.578, 15.032], [5.56, 1.025, 12.183], [5.218, 5.459, 14.442], [4.725, 7.003, 16.546], [6.853, 5.563, 18.025], [1.572, 0.737, 20.972], [8.095, 5.8, 15.578], [4.294, 4.115, 18.115], [9.498, 1.691, 13.776], [2.719, 9.52, 17.539], [0.32, 3.882, 15.222], [9.944, 0.464, 14.877], [0.859, 6.368, 18.125], [0.834, 10.072, 14.194], [7.376, 2.742, 19.401], [8.225, 7.688, 15.094], [5.659, 8.935, 18.252]]}, "run_times": ["melt and quench of 2 cells with the learned potential PET-MAD, 64 runs (169 atoms): 2,138 to 6,758 s each on 4 vCPUs (AMD EPYC, Intel Xeon).", "r²SCAN relaxation, 127 runs (169 atoms): 109 to 902 s each on 16 vCPUs (AMD EPYC, Intel Xeon).", "HSE06 single point, 4 runs (169 atoms): 449 to 876 s each on 16 vCPUs (AMD EPYC, Intel Xeon)."]}